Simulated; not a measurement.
{"formula": "C8H12ClNO2", "space_group": "Cc", "property": "Bader charges", "method": {"name": "r²SCAN+rVV10, with Bader's analysis of the density", "program": "our DFT code", "known_error": "In our tests on over 100 crystals, our DFT code's and VASP's mean charges of an element differed by 0.01 e in the median, and by about 0.3 e at most, in perchlorates, where our DFT code's match a calculation with all the electrons."}, "notes": ["Sites are numbered by element in the order of the structure's list, and are given only where an element's atoms differ by 0.05 e or more.", "A Bader charge is not an oxidation state: in a salt it's usually smaller, and in an alloy it also counts how the atoms share the space.", "Our own script averages the atoms' charges, and gives any maximum of the density on a bond between two like atoms of a non-metal or metalloid to those atoms.", "The remaining notes are on the crystal's structure and ground state.", "In a crystal of molecules, the gap in r²SCAN+rVV10 was typically 35 to 45% narrower than by G₀W₀ in our tests."], "structure": {"cell": {"a": 7.502, "b": 17.66, "c": 6.873, "beta": 92.97}, "sites": [["C", "4a", 0, 0.0106, 0], ["C", "4a", 0.0171, 0.0674, 0.5111], ["C", "4a", 0.1475, 0.0551, 0.0512], ["C", "4a", 0.1765, 0.102, 0.5727], ["C", "4a", 0.3091, 0.0218, 0.1151], ["C", "4a", 0.3223, 0.0571, 0.6253], ["C", "4a", 0.4527, 0.1528, 0.159], ["C", "4a", 0.4658, 0.0685, 0.1771], ["H", "4a", 0.0799, 0.3207, 0.7012], ["H", "4a", 0.1341, 0.1161, 0.0441], ["H", "4a", 0.1547, 0.3065, 0.2798], ["H", "4a", 0.187, 0.1632, 0.5814], ["H", "4a", 0.2624, 0.415, 0.8865], ["H", "4a", 0.3265, 0.3181, 0.413], ["H", "4a", 0.3156, 0.3642, 0.097], ["H", "4a", 0.3493, 0.1743, 0.2511], ["H", "4a", 0.3738, 0.4638, 0.4521], ["H", "4a", 0.3975, 0.3397, 0.8762], ["H", "4a", 0.4476, 0.0827, 0.6763], ["H", "4a", 0.4133, 0.1691, 0.0093], ["O", "4a", 0.1022, 0.4625, 0.7452], ["O", "4a", 0.2514, 0.3427, 0.3107], ["N", "4a", 0.3633, 0.3853, 0.9642], ["Cl", "4a", 0.453, 0.2626, 0.6617]], "relaxed_in": "r²SCAN+rVV10", "starting_structure": "a measured one from the Crystallography Open Database"}, "values": {"mean_charges_e": {"C": 0.14, "H": 0.28, "O": -1.22, "N": -1.24, "Cl": -0.76}, "charges_of_unlike_sites_e": {"C1": 0.0, "C2": 0.27, "C3": -0.04, "C4": -0.01, "C5": -0.02, "C6": -0.02, "C7": -0.07, "C8": 0.99, "H1": 0.05, "H2": 0.1, "H3": 0.6, "H4": 0.1, "H5": 0.52, "H6": 0.61, "H7": 0.54, "H8": 0.07, "H9": 0.11, "H10": 0.49, "H11": 0.1, "H12": 0.07}, "mean_basin_volumes_Å3": {"C": 9.8, "H": 4.7, "O": 19.4, "N": 14.4, "Cl": 35.5}}, "ground_state": {"method": "r²SCAN+rVV10", "program": "our DFT code", "energy_above_hull_meV_per_atom": 142, "magnetic_order": "none"}, "notes_on_the_results": {"notes": ["The remaining notes are on the crystal's structure and ground state.", "Its volume ends 7% smaller than in the measured structure from which it began. The calculation leaves out thermal and zero-point expansion."]}, "run_times": {"this_property": ["Our DFT code, r²SCAN+rVV10 single point with Bader charges (48 atoms, 90 k-points): 43 s on 16 vCPUs (Intel Xeon)."]}}